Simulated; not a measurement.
{"formula": "CaAuBi", "space_group": "F-43m", "property": "Seebeck coefficient against doping and temperature", "of": {"carriers": "electrons"}, "method": {"name": "Boltzmann equation at a constant relaxation time, on HSE06's bands with spin–orbit coupling, as our own script fitted them to its levels and r²SCAN's", "program": "The DFT code and BoltzTraP2 26.3.1", "known_error": "In our tests on five undoped semimetals at 300 K, it had the wrong sign in two, and missed the measured coefficients by 8 to 79 μV/K, while it gave another, Fe₂VAl, a false gap of about 1 eV. In later tests with the DFT code on ScAs and WSi₂, whose bands overlap by over 1 eV, it had the right signs, and missed their small coefficients by up to 7 μV/K. Our only test on a doped crystal whose bands overlap by over 0.1 eV in r²SCAN was Cu₃SbSe₄, which is really a semiconductor, and there it missed measured coefficients by up to 370 μV/K."}, "notes": ["BoltzTraP2 interpolated the bands from 629 k-points that symmetry leaves distinct, and misses further points near the edges by about 1 meV.", "Each mass is that of one parabolic band with as many electrons and the same conductivity or Seebeck coefficient. Those are of the electrons alone, and count the undoped crystal's own among them.", "While one sign of carrier conducts, the coefficient depends on how the relaxation time changes with energy, and not on its length. The second set of values has scattering in proportion to the density of states, which in doped crystals missed measurements by more, nearly always falling short, and sometimes had the wrong sign. Among undoped semimetals it had the measured sign in CoSi, NbP, NbAs, TaAs and ScAs, but on r²SCAN's bands not in Fe₂VAl.", "Doping only moves the Fermi level in the static crystal's bands, which is crude at 10²¹ per cm³. Phonon drag and polarons are left out, and whether the crystal can be so doped or so heated isn't calculated."], "caution": "Some of these results are doubtful; see the notes after them.", "values": {"net_doping_per_cm3": [1e+18, 1e+19, 1e+20, 1e+21], "seebeck_coefficient_microvolt_per_K": {"300 K": [-41, -41, -38, -17], "600 K": [-65, -65, -64, -37], "900 K": [-77, -77, -79, -57]}, "seebeck_coefficient_with_scattering_by_density_of_states_microvolt_per_K": {"300 K": [-18, -19, -23, 5], "600 K": [-8, -10, -20, 5], "900 K": [-3, -4, -11, 1]}, "conductivity_over_relaxation_time_1e18_per_ohm_m_s": {"300 K": [57, 58, 68, 160], "600 K": [58, 59, 68, 150], "900 K": [61, 62, 70, 150]}, "undoped_seebeck_coefficient_microvolt_per_K": {"300 K": -41, "600 K": -65, "900 K": -77}, "undoped_seebeck_coefficient_with_scattering_by_density_of_states_microvolt_per_K": {"300 K": -18, "600 K": -8, "900 K": -3}, "undoped_conductivity_over_relaxation_time_1e18_per_ohm_m_s": {"300 K": 57, "600 K": 58, "900 K": 61}, "undoped_carriers_of_each_sign_per_cm3": {"300 K": 1.9e+20, "600 K": 2e+20, "900 K": 2.2e+20}, "fermi_level_above_the_conduction_band_bottom_eV": {"300 K": [0.09, 0.09, 0.12, 0.36], "600 K": [0.08, 0.08, 0.11, 0.34], "900 K": [0.06, 0.07, 0.1, 0.32]}, "conductivity_mass_in_electron_masses": {"300 K": [0.15, 0.15, 0.15, 0.2], "600 K": [0.16, 0.16, 0.16, 0.21], "900 K": [0.17, 0.17, 0.17, 0.22]}, "seebeck_mass_in_electron_masses": {"300 K": [0.91, 0.91, 0.87, 0.66], "600 K": [0.87, 0.87, 0.85, 0.74], "900 K": [0.85, 0.84, 0.83, 0.81]}, "highest_power_factor_over_relaxation_time_1e10_W_per_m_K2_s": {"300 K": 9.8, "600 K": 29, "900 K": 52}, "doping_at_that_power_factor_per_cm3": {"300 K": 7e+18, "600 K": 2e+20, "900 K": 4e+20}, "seebeck_coefficient_at_that_power_factor_microvolt_per_K": {"300 K": -41, "600 K": -60, "900 K": -71}, "overlap_of_these_bands_eV": 0.75}, "structure": {"cell": {"a": 6.866}, "sites": [["Ca", "4a", 0, 0, 0], ["Au", "4c", 0.25, 0.25, 0.25], ["Bi", "4b", 0.5, 0.5, 0.5]], "relaxed_in": "r²SCAN+rVV10", "starting_structure": "a measured one from the Crystallography Open Database"}, "ground_state": {"method": "r²SCAN+rVV10", "program": "dft", "energy_above_hull_meV_per_atom": 0, "magnetic_order": "none"}, "notes_on_the_results": {"notes": ["The bands are r²SCAN's, corrected by a fit to HSE06's own levels at 52 k-points. Near the edges the fit misses a point that is left out of it by about 6 meV, on average.", "The bands have an overlap of 0.75 eV, against an overlap of 0.82 eV in r²SCAN with spin–orbit coupling. A narrow gap or an overlap can change much with the method, and these results with it.", "Within 0.3 eV of their bottom, the conduction bands have minima at L (4 valleys). Valleys with a barrier of under 15 meV between them count as one.", "If the real crystal has a gap, even HSE06 may leave it too narrow or closed, since the structure was relaxed without one, which can move the bonds that set it.", "The undoped crystal's own electrons and holes change the coefficient by 10 μV/K or more up to 10²⁰ per cm³ at 300 K, up to 10²⁰ at 600 K and up to 10²¹ at 900 K, and the second set's often at heavier doping and lower temperature too. Those values hang on the overlap, and on giving electrons and holes the same relaxation time.", "The undoped values hang on the overlap, and the coefficient above all on the assumption that electrons and holes have the same relaxation time.", "The highest power factor is sought among the dopings of 10¹⁷ to 10²¹ per cm³ that give the coefficient the carriers' own sign, and leave the Fermi level within 0.5 eV of the overlap. At 300, 600 and 900 K its coefficient is under 100 μV/K in size, so the carriers' own conduction of heat would leave a poor thermoelectric.", "The remaining notes are on the crystal's structure and ground state.", "Learned potentials relaxed some other structures of this formula and put them higher, and DFT didn't calculate them, so one may still be lower."]}, "run_times": {"this_property": ["r²SCAN single point, 2 runs (3 atoms): 6 s (5×5×5 k-mesh) and 13 s (14×14×14 k-mesh) on 4 vCPUs (AMD EPYC).", "r²SCAN single point with band energies, 3 runs (3 atoms, 8×8×8 k-mesh): from 7 s (bands at 9 k-points) to 13 s (bands at 299 k-points) on 4 vCPUs (AMD EPYC), summing to 31 s.", "r²SCAN+SOC single point with band energies, 5 runs (3 atoms, 9×9×9 k-mesh): from 15 s (bands at 10 k-points) to 21 s (bands at 35 k-points) on 4 vCPUs (AMD EPYC), summing to 90 s.", "r²SCAN+SOC single point with band energies, 3 runs (3 atoms, 9×9×9 k-mesh): from 13 s (bands at 143 k-points) to 23 s (bands at 247 k-points) on 16 vCPUs (AMD EPYC), summing to 55 s.", "Gaussian-process model of a hybrid's correction to the bands, 3 runs: 2 to 3 s each on 4 vCPUs (AMD EPYC), summing to 8 s.", "HSE06+SOC single point with band energies, 2 runs (3 atoms, 5×5×5 k-mesh, light settings): 2.9 min (bands at 19 k-points) and 4.3 min (bands at 23 k-points) on 16 vCPUs (AMD EPYC).", "BoltzTraP2, band interpolation and Boltzmann transport (3 atoms, 12 bands, 629 irreducible k-points): 30 s on 4 vCPUs (AMD EPYC).", "BoltzTraP2, band interpolation and search for valleys (3 atoms, 12 bands, 629 irreducible k-points): 28 s on 4 vCPUs (AMD EPYC).", "Together these used 2.4 vCPU-hours."]}}